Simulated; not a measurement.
{"formula": "C34H26Co2N8O10", "space_group": "P-1", "property": "electric field gradients and quadrupole couplings", "method": {"name": "r²SCAN+rVV10", "program": "dft", "known_error": "In our tests on 74 crystals, none a known magnet or with a U, 83 quadrupole couplings lay typically 10% from the measured ones, but small ones can be far off, and in four salts with nearly degenerate d orbitals Fe's Mössbauer splittings were mostly 1.6 to 3 times too large."}, "notes": ["The gradients are for atoms at rest. Vzz is the tensor's principal value of largest size. A coupling is the size of eQVzz/h, for the isotope's tabulated quadrupole moment Q (Stone, IAEA, INDC(NDS)-0833, 2021). A site's number counts its element's sites in the structure's order.", "The gradients are those of the magnetic state, whose order, uneven filling of the orbitals or slight distortion can give a site a gradient or an asymmetry that the structure's symmetry forbids. Where it makes a site's atoms differ, the largest is given. An NQR line leaves out the hyperfine field of that order, which would split it.", "Our tests had no ²H, and no ¹⁴N in a molecule. Where water or a CH₃, NH₃ or NH₄ group turns, a measured coupling is an average, and can be far smaller.", "The remaining notes are on the crystal's structure and ground state.", "Without a U, the gap in r²SCAN+rVV10 of a compound with moments on an open d shell can be several times too narrow.", "r²SCAN+rVV10 can choose the wrong magnetic order, or give one to a crystal that really has none."], "caution": "Some of these results are doubtful; see the notes after them.", "structure": {"cell": {"a": 9.479, "b": 10.021, "c": 10.424, "alpha": 63.4, "beta": 70.26, "gamma": 85.24}, "sites": [["Co", "2i", 0.1117, 0.4955, 0.2186], ["C", "2i", 0.0775, 0.1675, 0.3078], ["C", "2i", 0.0789, 0.7995, 0.9897], ["C", "2i", 0.1543, 0.0598, 0.2746], ["C", "2i", 0.1511, 0.9093, 0.8479], ["C", "2i", 0.1911, 0.5773, 0.5751], ["C", "2i", 0.2716, 0.2824, 0.105], ["C", "2i", 0.2899, 0.7163, 0.9018], ["C", "2i", 0.3389, 0.5062, 0.3068], ["C", "2i", 0.3496, 0.5347, 0.5326], ["C", "2i", 0.3599, 0.0564, 0.5339], ["C", "2i", 0.3893, 0.0656, 0.0718], ["C", "2i", 0.3943, 0.9288, 0.645], ["C", "2i", 0.4203, 0.507, 0.4064], ["C", "2i", 0.4302, 0.5266, 0.6247], ["C", "2i", 0.4305, 0.9262, 0.1585], ["C", "2i", 0.4574, 0.1391, 0.9144], ["C", "2i", 0.4656, 0.1271, 0.3892], ["O", "2i", 0.0519, 0.2251, 0.6514], ["O", "2i", 0.1012, 0.4758, 0.6987], ["O", "2i", 0.1592, 0.7045, 0.5003], ["O", "2i", 0.1957, 0.5055, 0.359], ["O", "2i", 0.4084, 0.5029, 0.1832], ["N", "2i", 0.152, 0.3059, 0.202], ["N", "2i", 0.1662, 0.6797, 0.0222], ["N", "2i", 0.2763, 0.1339, 0.1455], ["N", "2i", 0.2852, 0.8552, 0.7923], ["H", "2i", 0.0283, 0.2022, 0.929], ["H", "2i", 0.0258, 0.8419, 0.6025], ["H", "2i", 0.0109, 0.7332, 0.4123], ["H", "2i", 0.0865, 0.3113, 0.655], ["H", "2i", 0.1184, 1.0179, 0.7829], ["H", "2i", 0.1332, 0.9404, 0.3258], ["H", "2i", 0.2519, 0.1023, 0.5581], ["H", "2i", 0.3592, 0.3653, 0.012], ["H", "2i", 0.3824, 0.6469, 0.8917], ["H", "2i", 0.3768, 0.548, 0.7227], ["H", "2i", 0.3765, 0.8699, 0.2812], ["H", "2i", 0.4213, 0.2458, 0.8485], ["H", "2i", 0.4367, 0.2261, 0.3044]], "relaxed_in": "r²SCAN+rVV10", "starting_structure": "a measured one from the Crystallography Open Database"}, "values": {"sites": {"Co": {"Vzz_1e21_V_per_m2": 2.74, "asymmetry": 0.54, "Vzz_axis": "at 28° to its shortest bond (to O)", "isotope": "59Co", "quadrupole_coupling_size_MHz": 27.8, "highest_NQR_line_MHz": 5.77}, "C1": {"Vzz_1e21_V_per_m2": -2.47, "asymmetry": 0.07}, "C2": {"Vzz_1e21_V_per_m2": -2.26, "asymmetry": 0.03}, "C3": {"Vzz_1e21_V_per_m2": -2.77, "asymmetry": 0.53}, "C4": {"Vzz_1e21_V_per_m2": -2.92, "asymmetry": 0.5}, "C5": {"Vzz_1e21_V_per_m2": 3.74, "asymmetry": 0.39}, "C6": {"Vzz_1e21_V_per_m2": -1.98, "asymmetry": 0.39}, "C7": {"Vzz_1e21_V_per_m2": -1.9, "asymmetry": 0.45}, "C8": {"Vzz_1e21_V_per_m2": 3.47, "asymmetry": 0.37}, "C9": {"Vzz_1e21_V_per_m2": 2.8, "asymmetry": 0.23}, "C10": {"Vzz_1e21_V_per_m2": 2.78, "asymmetry": 0.3}, "C11": {"Vzz_1e21_V_per_m2": -2.97, "asymmetry": 0.36}, "C12": {"Vzz_1e21_V_per_m2": -3.04, "asymmetry": 0.35}, "C13": {"Vzz_1e21_V_per_m2": 2.47, "asymmetry": 0.32}, "C14": {"Vzz_1e21_V_per_m2": 2.97, "asymmetry": 0.02}, "C15": {"Vzz_1e21_V_per_m2": 2.79, "asymmetry": 0.23}, "C16": {"Vzz_1e21_V_per_m2": 2.62, "asymmetry": 0.2}, "C17": {"Vzz_1e21_V_per_m2": 2.5, "asymmetry": 0.22}, "O1": {"Vzz_1e21_V_per_m2": -14.7, "asymmetry": 0.78, "isotope": "17O", "quadrupole_coupling_size_MHz": 9.07, "highest_NQR_line_MHz": 2.49}, "O2": {"Vzz_1e21_V_per_m2": 10.3, "asymmetry": 0.9, "isotope": "17O", "quadrupole_coupling_size_MHz": 6.41, "highest_NQR_line_MHz": 1.72}, "O3": {"Vzz_1e21_V_per_m2": -13.2, "asymmetry": 0.35, "isotope": "17O", "quadrupole_coupling_size_MHz": 8.2, "highest_NQR_line_MHz": 2.4}, "O4": {"Vzz_1e21_V_per_m2": 9.55, "asymmetry": 0.84, "isotope": "17O", "quadrupole_coupling_size_MHz": 5.91, "highest_NQR_line_MHz": 1.6}, "O5": {"Vzz_1e21_V_per_m2": -12.9, "asymmetry": 0.39, "isotope": "17O", "quadrupole_coupling_size_MHz": 8.0, "highest_NQR_line_MHz": 2.33}, "N1": {"Vzz_1e21_V_per_m2": -4.8, "asymmetry": 0.49, "isotope": "14N", "quadrupole_coupling_size_MHz": 2.37, "highest_NQR_line_MHz": 2.07}, "N2": {"Vzz_1e21_V_per_m2": -4.95, "asymmetry": 0.42, "isotope": "14N", "quadrupole_coupling_size_MHz": 2.45, "highest_NQR_line_MHz": 2.09}, "N3": {"Vzz_1e21_V_per_m2": -4.54, "asymmetry": 0.18, "isotope": "14N", "quadrupole_coupling_size_MHz": 2.24, "highest_NQR_line_MHz": 1.78}, "N4": {"Vzz_1e21_V_per_m2": -4.55, "asymmetry": 0.19, "isotope": "14N", "quadrupole_coupling_size_MHz": 2.25, "highest_NQR_line_MHz": 1.79}, "H1": {"Vzz_1e21_V_per_m2": 2.98, "asymmetry": 0.09, "isotope": "2H", "quadrupole_coupling_size_MHz": 0.206, "highest_NQR_line_MHz": 0.159}, "H2": {"Vzz_1e21_V_per_m2": 2.88, "asymmetry": 0.07, "isotope": "2H", "quadrupole_coupling_size_MHz": 0.199, "highest_NQR_line_MHz": 0.153}, "H3": {"Vzz_1e21_V_per_m2": 3.79, "asymmetry": 0.14, "isotope": "2H", "quadrupole_coupling_size_MHz": 0.262, "highest_NQR_line_MHz": 0.206}, "H4": {"Vzz_1e21_V_per_m2": 3.98, "asymmetry": 0.12, "isotope": "2H", "quadrupole_coupling_size_MHz": 0.275, "highest_NQR_line_MHz": 0.214}, "H5": {"Vzz_1e21_V_per_m2": 2.68, "asymmetry": 0.11, "isotope": "2H", "quadrupole_coupling_size_MHz": 0.185, "highest_NQR_line_MHz": 0.144}, "H6": {"Vzz_1e21_V_per_m2": 2.92, "asymmetry": 0.12, "isotope": "2H", "quadrupole_coupling_size_MHz": 0.202, "highest_NQR_line_MHz": 0.157}, "H7": {"Vzz_1e21_V_per_m2": 2.69, "asymmetry": 0.09, "isotope": "2H", "quadrupole_coupling_size_MHz": 0.186, "highest_NQR_line_MHz": 0.144}, "H8": {"Vzz_1e21_V_per_m2": 2.74, "asymmetry": 0.12, "isotope": "2H", "quadrupole_coupling_size_MHz": 0.189, "highest_NQR_line_MHz": 0.148}, "H9": {"Vzz_1e21_V_per_m2": 2.8, "asymmetry": 0.12, "isotope": "2H", "quadrupole_coupling_size_MHz": 0.193, "highest_NQR_line_MHz": 0.151}, "H10": {"Vzz_1e21_V_per_m2": 2.88, "asymmetry": 0.05, "isotope": "2H", "quadrupole_coupling_size_MHz": 0.199, "highest_NQR_line_MHz": 0.152}, "H11": {"Vzz_1e21_V_per_m2": 2.75, "asymmetry": 0.09, "isotope": "2H", "quadrupole_coupling_size_MHz": 0.19, "highest_NQR_line_MHz": 0.147}, "H12": {"Vzz_1e21_V_per_m2": 2.86, "asymmetry": 0.08, "isotope": "2H", "quadrupole_coupling_size_MHz": 0.198, "highest_NQR_line_MHz": 0.152}, "H13": {"Vzz_1e21_V_per_m2": 2.81, "asymmetry": 0.09, "isotope": "2H", "quadrupole_coupling_size_MHz": 0.194, "highest_NQR_line_MHz": 0.15}}}, "ground_state": {"method": "r²SCAN+rVV10", "program": "dft", "energy_above_hull_meV_per_atom": 210, "magnetic_order": "antiferromagnetic", "kind_of_order_is_decided_in_this_method": false}, "notes_on_the_results": {"notes": ["By Löwdin's projections, Co's d orbitals hold 7.29 electrons, and dxy + dx²−y² − (dxz + dyz)/2 − dz² is +0.06, with z along the axis of Vzz. These counts move charge from anions to cations, so they compare only between sites with like neighbours, and to about 0.03 electron. A positive imbalance makes Vzz more positive, but uneven p orbitals, which aren't counted, often outweigh it.", "Where the asymmetry is near 1, Vzz's sign and axis say little.", "The remaining notes are on the crystal's structure and ground state.", "The magnetic order is undecided, since the lowest states are too close to rank with confidence.", "The gap depends on the order: in r²SCAN+rVV10 and on the same k-points, another state, with a net moment of 3.0 μB per formula unit, has a gap that is 0.10 eV narrower."]}, "run_times": {"this_property": ["r²SCAN+rVV10 single point with electric field gradients (80 atoms, 60 k-points, spin-polarised): 5.2 min on 16 vCPUs (AMD EPYC).", "r²SCAN+rVV10 single point (80 atoms, 60 k-points, spin-polarised): 6.4 min on 16 vCPUs (AMD EPYC).", "Together these used 3.1 vCPU-hours."]}}